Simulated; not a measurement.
{"formula": "Hf3Zr", "space_group": "Imm2", "property": "Bader charges", "method": {"name": "r²SCAN, with Bader's analysis of the density", "program": "our DFT code", "known_error": "In our tests on over 100 crystals, our DFT code's and VASP's mean charges of an element differed by 0.01 e in the median, and by about 0.3 e at most, in perchlorates, where our DFT code's match a calculation with all the electrons."}, "notes": ["Sites are numbered by element in the order of the structure's list, and are given only where an element's atoms differ by 0.05 e or more.", "A Bader charge is not an oxidation state: in a salt it's usually smaller, and in an alloy it also counts how the atoms share the space.", "Our own script averages the atoms' charges, and gives any maximum of the density on a bond between two like atoms of a non-metal or metalloid to those atoms.", "Electrons between the atoms, as in an electride, count as an atom's unless the density has a maximum there.", "The values leave out spin–orbit coupling."], "values": {"mean_charges_e": {"Hf": -0.16, "Zr": 0.47}, "charges_of_unlike_sites_e": {"Hf1": -0.24, "Hf2": -0.12}, "mean_basin_volumes_Å3": {"Hf": 23.5, "Zr": 19.9}}, "structure": {"cell": {"a": 3.209, "b": 10.147, "c": 5.563}, "sites": [["Hf", "2a", 0, 0, 0], ["Hf", "4d", 0, 0.2512, 0.3319], ["Zr", "2b", 0, 0.5, 0.9979]], "relaxed_in": "r²SCAN", "starting_structure": "a calculated one from the Alexandria database"}, "ground_state": {"method": "r²SCAN", "program": "our DFT code", "energy_above_hull_meV_per_atom": 18, "magnetic_order": "none"}, "run_times": {"this_property": ["Our DFT code, r²SCAN single point with Bader charges (4 atoms, 2,304 k-points): 71 s on 4 vCPUs (AMD EPYC)."]}}